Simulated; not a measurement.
{"title": "Infrared bands before and after a step. β-hydride elimination, on α-cristobalite SiO₂(101) with 4.9 single silanols per nm²: first Mo(NMe₂)₄ binds at O–H and loses NMe₂ as HNMe₂; and in this step the grafted group's NMe₂ gives a hydrogen to the central atom and leaves", "sort": "β-hydride elimination", "process": "Steps of this sort occur in a precursor's thermal decomposition, as in chemical vapour deposition. These molecules and this surface are one of many combinations that were calculated for comparison, and need not be a working process.", "equation": "O–Mo(NMe₂)₃* → O–MoH(NMe₂)₂* + MeN=CH₂", "notation": "A star marks what is bound to the surface. The atoms before a grafted atom count the surface's hydrogens that its ligands have taken, and it may be bonded to more. NMe₂ is dimethylamido.", "surface": "α-cristobalite SiO₂(101) with 4.9 single silanols per nm², carrying the product of O–H* + Mo(NMe₂)₄ → O–Mo(NMe₂)₃* + HNMe₂. Its Mo atom is bonded to one O of the face's own", "molecules": ["Mo(NMe₂)₄, tetrakis(dimethylamido)molybdenum"], "series": [{"series": "on α-cristobalite SiO₂(101) with 4.9 single silanols per nm²: first M(NMe₂)₄ binds at O–H and loses NMe₂ as HNMe₂; and in this step the grafted group's NMe₂ gives a hydrogen to the central atom and leaves", "what_changes": "the central atom M", "here": "Mo"}, {"series": "on α-cristobalite SiO₂(101) with 4.9 single silanols per nm²: first a precursor of Mo binds at O–H and loses NMe₂ as HNMe₂; and in this step the grafted group's NMe₂ gives a hydrogen to the central atom and leaves", "what_changes": "the rest of the precursor", "here": "Mo(NMe₂)₄"}], "method": {"structures": "The slab was cut from the bulk crystal, with two sheets of tetrahedra. Its lowest layers are held at the bulk's places, and their cut bonds are capped with H. Its top was annealed with the learned potential PET-MAD-S 1.6, and r²SCAN+rVV10 then chose among several forms. The cell has r²SCAN+rVV10's own lattice constants. A learned potential (or in a few steps a rule) proposed the step's product, and r²SCAN+rVV10 in our DFT code relaxed it and the surface before the step. Lower forms may exist. The periodic cell is 12.86 by 12.86 Å at 99°, with about 10 Å of vacuum along z. For this record each method relaxed all but the 40 held atoms again, in that same cell, by our quasi-Newton optimiser on VASP's forces, to 0.015 eV/Å unless a doubt says otherwise.", "dft": "Plane-wave PAW DFT in VASP 6.6.1, with a cutoff of 520 eV, the Γ point alone, Gaussian smearing of 0.01 eV, a dipole correction, and no spin unless a note says so. A value is r²SCAN+rVV10's unless it names another method.", "vibrations": "Each method's force constants are from central differences of its forces, at ±0.03 Å, or ±0.015 Å for an H on C, N, O, F or another H. Only the atoms whose positions are listed move: the added and the reacting groups, some other groups whose bond to H the step stretches, shortens or turns, and some of the atoms that hold them. The others are held in place, and atoms that a translation of the slab relates share their constants.", "bands": "A band gathers nearby modes with one assignment, and gives their summed intensity and their mean wavenumber, weighted by the intensities of r²SCAN+rVV10's modes. Another method's modes, and those with every moving H replaced by D, are matched by overlap, and left out where that is poor. Modes under 300 cm⁻¹ aren't given, nor the slab's own, nor most that are dark because like groups move out of phase. A band's coupling is the kinetic energy that the held neighbours would have as free masses, as a share of its own. It's stated from 4%, where the band is less sure, and the band is left out from 8%, or from 30% for a ligand's own motion. Some that are given still lie among the slab's own phonons, and would mix with them.", "assignments": "Our code makes the assignments, by each bond's share of the potential energy and the bends' kinetic energies. Shares are rough for bends, and for bonds in a ring or a bridge, so a name with a share under half is unsure too. “On” lists a group's bonded neighbours, and a dash says nothing of a bond's order. Symmetric and antisymmetric compare a bridge's bonds to like atoms, and otherwise the like bonds of the atom that is named first. A skeletal bend changes the directions of the named atom's bonds to heavy atoms. Its share is scaled down above 1100 cm⁻¹, where such motion is mostly recoil. A group is called hydrogen-bonded if its H points towards a C, N, O or F within 2.2 Å, and weakly so within 2.6 Å. Those limits are 2.3 and 2.9 Å for a heavier chalcogen or halogen, and 1.8 and 2.05 Å for a hydride. A force constant is the Cartesian one between the bond's two atoms, along the bond, and not a valence one.", "intensities": "An intensity is the usual double-harmonic one, per mole of cells, for only the named directions of the field. The normal one is from the slope of the whole cell's dipole, so it includes the slab's screening, and is that for a field in the vacuum. That slope is found from the forces in fields of ±0.1 V/Å in PBEsol, and otherwise from the displacements. The in-plane one sums both directions, from PBEsol's Born charges by perturbation theory, with no dipole correction. These are rough on so few k-points, and what their sum misses zero by is taken off the slab's own heavy atoms. ", "anharmonicity": "“With anharmonicity” is an estimate for stretches of H, which takes each bond as a Morse oscillator whose exponent is from DFT's forces at ±0.06 Å, with one exponent for all of a carbon's H. It's rough for hydrogen-bonded groups."}, "known_errors": ["Against 27 measured bands of groups on oxides and nitrides, mostly as powders or films, r²SCAN+rVV10's wavenumbers (with anharmonicity for stretches of H, and otherwise harmonic) are a median 1.5% off, or 27 cm⁻¹, with 11 too high. 25 are within 6%, and the worst is 9% off. Of 24 differences of 20 cm⁻¹ or more between like bands, 19 have the right sign, and their median error is 60%. 2 more measured bands couldn't be matched with a calculated one. 1 hadn't finished, and couldn't turn the verdict. That missed our marks, which were a median of 2.5%, nine in ten within 6%, four signs in five, and differences to 50%.", "Intensities weren't checked on surfaces. In 21 measured bands of 8 small gases, r²SCAN+rVV10's are a median 18% off, and lie between 0.7 and 1.6 times the measured ones, which are themselves unsure by 10 to 20%.", "The former's intensities of over 10 km/mol changed by a median of under 1% (at most 87%).", "The former's intensities of over 10 km/mol changed by a median 3% (at most 25%).", "Wavenumbers are unscaled, and are for this one structure at rest, with its periodic images moving in phase. Overtones, Fermi resonances, line widths, temperature, other conformers and sites, and coupling to groups that are held are all left out."], "before_the_step": {"moving_atoms": "MoSi₃C₆H₂₀N₃O₃", "modes_given": "68 of 108", "bands": [{"assignment": "O–H stretch of hydrogen-bonded OH on Si", "at": "O100", "modes": 1, "harmonic_per_cm": {"r²SCAN+rVV10": 3544, "rev-vdW-DF2": 3358, "PBEsol": 3230}, "with_anharmonicity_per_cm": 3323, "harmonic_with_D_per_cm": 2582, "bond_Å": {"r²SCAN+rVV10": 0.976, "rev-vdW-DF2": 0.99, "PBEsol": 0.999}, "force_constant_eV_per_Å2": 43.5, "hydrogen_bond": "2.04 Å from H to O"}, {"assignment": "antisymmetric C–H stretch of CH₃ on N", "at": "C113 C115 C122 C124 C131", "modes": 5, "harmonic_per_cm": {"r²SCAN+rVV10": 3102, "rev-vdW-DF2": 3022, "PBEsol": 3033}, "range_per_cm": [3088, 3117], "with_anharmonicity_per_cm": 2971, "harmonic_with_D_per_cm": 2296, "normal_intensity_km_per_mol": {"r²SCAN+rVV10": 5.4, "rev-vdW-DF2": 3.9, "PBEsol": 1.6}, "in_plane_intensity_km_per_mol": {"PBEsol": 57}, "bond_Å": {"r²SCAN+rVV10": 1.092, "rev-vdW-DF2": 1.1, "PBEsol": 1.102}, "force_constant_eV_per_Å2": 30.0}, {"assignment": "antisymmetric C–H stretch of CH₃ on N", "at": "C113 C115 C122 C124 C131 C133", "modes": 7, "harmonic_per_cm": {"r²SCAN+rVV10": 3018, "rev-vdW-DF2": 2936, "PBEsol": 2951}, "range_per_cm": [3000, 3048], "with_anharmonicity_per_cm": 2862, "harmonic_with_D_per_cm": 2236, "normal_intensity_km_per_mol": {"r²SCAN+rVV10": 160, "rev-vdW-DF2": 62, "PBEsol": 49}, "in_plane_intensity_km_per_mol": {"PBEsol": 120}, "bond_Å": {"r²SCAN+rVV10": 1.099, "rev-vdW-DF2": 1.108, "PBEsol": 1.109}, "force_constant_eV_per_Å2": 28.3}, {"assignment": "O–H stretch of hydrogen-bonded OH on Si", "at": "O106", "share_percent": 57, "mixed_with": "antisymmetric C–H stretch of CH₃ on N (22%); C–H stretch of CH₃ on N (20%)", "modes": 1, "harmonic_per_cm": {"r²SCAN+rVV10": 3014}, "with_anharmonicity_per_cm": 2764, "harmonic_with_D_per_cm": 2208, "bond_Å": {"r²SCAN+rVV10": 0.999, "rev-vdW-DF2": 1.014, "PBEsol": 1.037}, "force_constant_eV_per_Å2": 32.6, "hydrogen_bond": "1.76 Å from H to N"}, {"assignment": "symmetric C–H stretch of CH₃ on N", "at": "C113 C115 C122 C124 C131 C133", "modes": 6, "harmonic_per_cm": {"r²SCAN+rVV10": 2958, "rev-vdW-DF2": 2881, "PBEsol": 2891}, "range_per_cm": [2950, 2968], "with_anharmonicity_per_cm": 2822, "harmonic_with_D_per_cm": 2124, "normal_intensity_km_per_mol": {"r²SCAN+rVV10": 270, "rev-vdW-DF2": 72, "PBEsol": 74}, "in_plane_intensity_km_per_mol": {"PBEsol": 370}, "bond_Å": {"r²SCAN+rVV10": 1.099, "rev-vdW-DF2": 1.108, "PBEsol": 1.109}, "force_constant_eV_per_Å2": 28.2}, {"assignment": "antisymmetric deformation of CH₃ on N", "at": "C113 C115 C122 C124 C131 C133", "modes": 12, "harmonic_per_cm": {"r²SCAN+rVV10": 1475, "rev-vdW-DF2": 1431, "PBEsol": 1409}, "range_per_cm": [1450, 1504], "by_field_per_cm": {"normal": 1485, "in_plane": 1471}, "harmonic_with_D_per_cm": 1061, "normal_intensity_km_per_mol": {"r²SCAN+rVV10": 24, "rev-vdW-DF2": 21, "PBEsol": 30}, "in_plane_intensity_km_per_mol": {"PBEsol": 72}}, {"assignment": "umbrella of CH₃ on N", "at": "C113 C115 C122 C124 C131 C133", "modes": 6, "harmonic_per_cm": {"r²SCAN+rVV10": 1425, "rev-vdW-DF2": 1386, "PBEsol": 1361}, "range_per_cm": [1405, 1449], "harmonic_with_D_per_cm": 1078, "normal_intensity_km_per_mol": {"r²SCAN+rVV10": 1.6, "rev-vdW-DF2": 1.5, "PBEsol": 2.0}, "in_plane_intensity_km_per_mol": {"PBEsol": 23}}, {"assignment": "rock of CH₃ on N", "at": "C113 C115 C122 C124 C131 C133", "share_percent": 68, "modes": 3, "harmonic_per_cm": {"r²SCAN+rVV10": 1256, "rev-vdW-DF2": 1217, "PBEsol": 1206}, "range_per_cm": [1249, 1262], "normal_intensity_km_per_mol": {"r²SCAN+rVV10": 3.5, "rev-vdW-DF2": 3.3, "PBEsol": 5.1}, "in_plane_intensity_km_per_mol": {"PBEsol": 8.3}}, {"assignment": "antisymmetric N–C stretch of CH₃ on N", "at": "C113 C115 C122 C124 C131 C133", "share_percent": 58, "mixed_with": "rock of CH₃ on N (22%)", "modes": 3, "harmonic_per_cm": {"r²SCAN+rVV10": 1166, "rev-vdW-DF2": 1135, "PBEsol": 1156}, "range_per_cm": [1151, 1176], "bond_Å": {"r²SCAN+rVV10": 1.458, "rev-vdW-DF2": 1.464, "PBEsol": 1.456}, "force_constant_eV_per_Å2": 18.4}, {"assignment": "rock of CH₃ on N", "at": "C113 C115 C122 C124 C131 C133", "mixed_with": "antisymmetric N–C stretch of CH₃ on N (8%)", "modes": 8, "harmonic_per_cm": {"r²SCAN+rVV10": 1063, "rev-vdW-DF2": 1030, "PBEsol": 1024}, "range_per_cm": [1045, 1144], "by_field_per_cm": {"normal": 1059, "in_plane": 1068}, "harmonic_with_D_per_cm": 833, "normal_intensity_km_per_mol": {"r²SCAN+rVV10": 52, "rev-vdW-DF2": 97, "PBEsol": 38}}, {"assignment": "Si–O stretch of O on Mo and Si", "at": "O98", "share_percent": 39, "mixed_with": "bend of OH on Si (24%)", "modes": 1, "harmonic_per_cm": {"r²SCAN+rVV10": 1059}, "normal_intensity_km_per_mol": {"r²SCAN+rVV10": 310}, "bond_Å": {"r²SCAN+rVV10": 1.597, "rev-vdW-DF2": 1.61, "PBEsol": 1.607}, "force_constant_eV_per_Å2": 27.3}, {"assignment": "bend of OH on Si", "at": "O100 O106", "share_percent": 42, "mixed_with": "Si–O stretch of O on Mo and Si (16%)", "modes": 2, "harmonic_per_cm": {"r²SCAN+rVV10": 1033, "rev-vdW-DF2": 1019}, "range_per_cm": [1025, 1039], "by_field_per_cm": {"normal": 1036, "in_plane": 1031}}, {"assignment": "rock of CH₃ on N", "at": "C122 C124", "share_percent": 35, "mixed_with": "antisymmetric N–C stretch of CH₃ on N (27%); bend of OH on Si (21%)", "modes": 1, "harmonic_per_cm": {"r²SCAN+rVV10": 1028, "rev-vdW-DF2": 994, "PBEsol": 987}, "normal_intensity_km_per_mol": {"r²SCAN+rVV10": 2.4, "rev-vdW-DF2": 4.9, "PBEsol": 1.2}}, {"assignment": "Si–O stretch of OH on Si", "at": "O106", "share_percent": 50, "mixed_with": "symmetric N–C stretch of CH₃ on N (27%)", "modes": 1, "harmonic_per_cm": {"r²SCAN+rVV10": 957, "rev-vdW-DF2": 931, "PBEsol": 949}, "bond_Å": {"r²SCAN+rVV10": 1.615, "rev-vdW-DF2": 1.629, "PBEsol": 1.623}, "force_constant_eV_per_Å2": 27.1}, {"assignment": "symmetric N–C stretch of CH₃ on N", "at": "C113 C115 C122 C124 C131 C133", "share_percent": 62, "modes": 3, "harmonic_per_cm": {"r²SCAN+rVV10": 943, "rev-vdW-DF2": 910, "PBEsol": 926}, "range_per_cm": [921, 957], "by_field_per_cm": {"normal": 929, "in_plane": 945}, "harmonic_with_D_per_cm": 818, "bond_Å": {"r²SCAN+rVV10": 1.461, "rev-vdW-DF2": 1.467, "PBEsol": 1.459}, "force_constant_eV_per_Å2": 17.9}, {"assignment": "Si–O stretch of OH on Si", "at": "O100", "modes": 1, "harmonic_per_cm": {"r²SCAN+rVV10": 908, "rev-vdW-DF2": 878, "PBEsol": 891}, "harmonic_with_D_per_cm": 909, "bond_Å": {"r²SCAN+rVV10": 1.633, "rev-vdW-DF2": 1.646, "PBEsol": 1.643}, "force_constant_eV_per_Å2": 25.3}, {"assignment": "torsion of OH on Si", "at": "O106", "share_percent": 79, "modes": 1, "harmonic_per_cm": {"r²SCAN+rVV10": 864, "rev-vdW-DF2": 855}, "harmonic_with_D_per_cm": 629, "normal_intensity_km_per_mol": {"r²SCAN+rVV10": 8.7, "rev-vdW-DF2": 5.7}}, {"assignment": "Mo–N stretch of N on two C and Mo", "at": "N114 N123 N132", "share_percent": 40, "coupling_percent": 7, "modes": 3, "harmonic_per_cm": {"r²SCAN+rVV10": 547, "rev-vdW-DF2": 531, "PBEsol": 530}, "range_per_cm": [537, 585], "by_field_per_cm": {"normal": 558, "in_plane": 546}, "harmonic_with_D_per_cm": 487, "bond_Å": {"r²SCAN+rVV10": 1.935, "rev-vdW-DF2": 1.944, "PBEsol": 1.936}, "force_constant_eV_per_Å2": 18.3}, {"assignment": "skeletal bend at Mo on three N and O", "at": "Mo112", "share_percent": 40, "mixed_with": "skeletal bend at N on two C and Mo (30%)", "coupling_percent": 8, "modes": 2, "harmonic_per_cm": {"r²SCAN+rVV10": 348, "rev-vdW-DF2": 339, "PBEsol": 341}, "range_per_cm": [344, 352], "harmonic_with_D_per_cm": 312}, {"assignment": "skeletal bend at N on two C and Mo", "at": "N114 N123", "share_percent": 33, "mixed_with": "skeletal bend at Mo on three N and O (28%); torsion of CH₃ on N (19%)", "coupling_percent": 6, "modes": 1, "harmonic_per_cm": {"r²SCAN+rVV10": 304, "rev-vdW-DF2": 294, "PBEsol": 296}, "harmonic_with_D_per_cm": 264}], "strongest_left_out_for_their_coupling": ["torsion of OH on Si", "skeletal bend at N on two C and Mo", "antisymmetric Mo–N stretch of N on two C and Mo", "symmetric Mo–N stretch of N on two C and Mo"]}, "after_the_step": {"moving_atoms": "MoSi₃C₄H₁₅N₂O₃", "modes_given": "48 of 84", "bands": [{"assignment": "O–H stretch of hydrogen-bonded OH on Si", "at": "O100", "modes": 1, "harmonic_per_cm": {"r²SCAN+rVV10": 3447, "rev-vdW-DF2": 3316, "PBEsol": 3251}, "with_anharmonicity_per_cm": 3194, "harmonic_with_D_per_cm": 2513, "bond_Å": {"r²SCAN+rVV10": 0.978, "rev-vdW-DF2": 0.99, "PBEsol": 0.995}, "force_constant_eV_per_Å2": 41.2, "hydrogen_bond": "1.59 Å from H to H"}, {"assignment": "O–H stretch of weakly hydrogen-bonded OH on Si", "at": "O106", "modes": 1, "harmonic_per_cm": {"r²SCAN+rVV10": 3269, "rev-vdW-DF2": 3107, "PBEsol": 3012}, "with_anharmonicity_per_cm": 2988, "harmonic_with_D_per_cm": 2385, "bond_Å": {"r²SCAN+rVV10": 0.985, "rev-vdW-DF2": 0.999, "PBEsol": 1.006}, "force_constant_eV_per_Å2": 37.4, "hydrogen_bond": "1.87 Å from H to H"}, {"assignment": "antisymmetric C–H stretch of CH₃ on N", "at": "C124 C131", "modes": 2, "harmonic_per_cm": {"r²SCAN+rVV10": 3127, "rev-vdW-DF2": 3044, "PBEsol": 3056}, "range_per_cm": [3122, 3131], "with_anharmonicity_per_cm": 2999, "harmonic_with_D_per_cm": 2316, "normal_intensity_km_per_mol": {"r²SCAN+rVV10": 2.3, "rev-vdW-DF2": 1.7, "PBEsol": 1.3}, "in_plane_intensity_km_per_mol": {"PBEsol": 13}, "bond_Å": {"r²SCAN+rVV10": 1.09, "rev-vdW-DF2": 1.098, "PBEsol": 1.1}, "force_constant_eV_per_Å2": 30.6}, {"assignment": "antisymmetric C–H stretch of CH₃ on N", "at": "C122 C124 C131 C133", "modes": 6, "harmonic_per_cm": {"r²SCAN+rVV10": 3055, "rev-vdW-DF2": 2971, "PBEsol": 2978}, "range_per_cm": [3021, 3084], "by_field_per_cm": {"normal": 3038, "in_plane": 3062}, "with_anharmonicity_per_cm": 2923, "harmonic_with_D_per_cm": 2263, "normal_intensity_km_per_mol": {"r²SCAN+rVV10": 33, "rev-vdW-DF2": 30, "PBEsol": 73}, "in_plane_intensity_km_per_mol": {"PBEsol": 390}, "bond_Å": {"r²SCAN+rVV10": 1.096, "rev-vdW-DF2": 1.105, "PBEsol": 1.107}, "force_constant_eV_per_Å2": 29.0}, {"assignment": "symmetric C–H stretch of CH₃ on N", "at": "C122 C124 C131 C133", "modes": 4, "harmonic_per_cm": {"r²SCAN+rVV10": 2975, "rev-vdW-DF2": 2893, "PBEsol": 2902}, "range_per_cm": [2961, 2984], "by_field_per_cm": {"normal": 2979, "in_plane": 2972}, "with_anharmonicity_per_cm": 2844, "harmonic_with_D_per_cm": 2136, "normal_intensity_km_per_mol": {"r²SCAN+rVV10": 80, "rev-vdW-DF2": 79, "PBEsol": 74}, "in_plane_intensity_km_per_mol": {"PBEsol": 140}, "bond_Å": {"r²SCAN+rVV10": 1.097, "rev-vdW-DF2": 1.106, "PBEsol": 1.108}, "force_constant_eV_per_Å2": 28.7}, {"assignment": "Mo–H stretch of MoH on two N and O", "at": "Mo112", "modes": 1, "harmonic_per_cm": {"r²SCAN+rVV10": 1810, "rev-vdW-DF2": 1767, "PBEsol": 1798}, "with_anharmonicity_per_cm": 1755, "harmonic_with_D_per_cm": 1290, "normal_intensity_km_per_mol": {"r²SCAN+rVV10": 33, "rev-vdW-DF2": 27, "PBEsol": 31}, "in_plane_intensity_km_per_mol": {"PBEsol": 510}, "bond_Å": {"r²SCAN+rVV10": 1.724, "rev-vdW-DF2": 1.732, "PBEsol": 1.725}, "force_constant_eV_per_Å2": 11.9}, {"assignment": "antisymmetric deformation of CH₃ on N", "at": "C122 C124 C131 C133", "modes": 8, "harmonic_per_cm": {"r²SCAN+rVV10": 1467, "rev-vdW-DF2": 1422, "PBEsol": 1398}, "range_per_cm": [1431, 1501], "by_field_per_cm": {"normal": 1481, "in_plane": 1460}, "harmonic_with_D_per_cm": 1056, "normal_intensity_km_per_mol": {"r²SCAN+rVV10": 25, "rev-vdW-DF2": 22, "PBEsol": 28}, "in_plane_intensity_km_per_mol": {"PBEsol": 56}}, {"assignment": "umbrella of CH₃ on N", "at": "C122 C124 C131 C133", "modes": 4, "harmonic_per_cm": {"r²SCAN+rVV10": 1430, "rev-vdW-DF2": 1389, "PBEsol": 1366}, "range_per_cm": [1409, 1453], "harmonic_with_D_per_cm": 1081, "normal_intensity_km_per_mol": {"r²SCAN+rVV10": 2.3, "rev-vdW-DF2": 2.1, "PBEsol": 2.3}, "in_plane_intensity_km_per_mol": {"PBEsol": 17}}, {"assignment": "rock of CH₃ on N", "at": "C122 C124 C131 C133", "share_percent": 61, "mixed_with": "antisymmetric deformation of CH₃ on N (17%)", "modes": 2, "harmonic_per_cm": {"r²SCAN+rVV10": 1277, "rev-vdW-DF2": 1239, "PBEsol": 1236}, "range_per_cm": [1250, 1282], "normal_intensity_km_per_mol": {"r²SCAN+rVV10": 5.1, "rev-vdW-DF2": 4.6, "PBEsol": 6.2}, "in_plane_intensity_km_per_mol": {"PBEsol": 4.0}}, {"assignment": "antisymmetric N–C stretch of CH₃ on N", "at": "C122 C124 C131 C133", "share_percent": 58, "mixed_with": "rock of CH₃ on N (21%)", "modes": 2, "harmonic_per_cm": {"r²SCAN+rVV10": 1178, "rev-vdW-DF2": 1149, "PBEsol": 1170}, "range_per_cm": [1168, 1181], "bond_Å": {"r²SCAN+rVV10": 1.456, "rev-vdW-DF2": 1.462, "PBEsol": 1.452}, "force_constant_eV_per_Å2": 18.7}, {"assignment": "rock of CH₃ on N", "at": "C122 C124 C131 C133", "modes": 2, "harmonic_per_cm": {"r²SCAN+rVV10": 1130, "rev-vdW-DF2": 1096, "PBEsol": 1083}, "range_per_cm": [1123, 1135], "harmonic_with_D_per_cm": 913}, {"assignment": "rock of CH₃ on N", "at": "C122 C124 C131 C133", "modes": 3, "harmonic_per_cm": {"r²SCAN+rVV10": 1066, "rev-vdW-DF2": 1032, "PBEsol": 1022}, "range_per_cm": [1059, 1084], "harmonic_with_D_per_cm": 823}, {"assignment": "Si–O stretch of O on Mo and Si", "at": "O98", "share_percent": 68, "mixed_with": "Mo–O stretch of O on Mo and Si (21%)", "modes": 1, "harmonic_per_cm": {"r²SCAN+rVV10": 1033, "rev-vdW-DF2": 1000, "PBEsol": 1010}, "harmonic_with_D_per_cm": 1023, "bond_Å": {"r²SCAN+rVV10": 1.61, "rev-vdW-DF2": 1.623, "PBEsol": 1.622}, "force_constant_eV_per_Å2": 24.6}, {"assignment": "antisymmetric N–C stretch of CH₃ on N", "at": "C122 C124", "share_percent": 45, "mixed_with": "rock of CH₃ on N (41%)", "modes": 1, "harmonic_per_cm": {"r²SCAN+rVV10": 1021, "rev-vdW-DF2": 987, "PBEsol": 986}, "in_plane_intensity_km_per_mol": {"PBEsol": 0.3}, "bond_Å": {"r²SCAN+rVV10": 1.461, "rev-vdW-DF2": 1.467, "PBEsol": 1.457}, "force_constant_eV_per_Å2": 17.7}, {"assignment": "bend of OH on Si", "at": "O100 O106", "share_percent": 49, "mixed_with": "Si–O stretch of OH on Si (31%); motion of the slab's own bonds (17%)", "modes": 2, "harmonic_per_cm": {"r²SCAN+rVV10": 1006, "rev-vdW-DF2": 984, "PBEsol": 991}, "range_per_cm": [999, 1010]}, {"assignment": "symmetric N–C stretch of CH₃ on N", "at": "C122 C124 C131 C133", "share_percent": 67, "modes": 2, "harmonic_per_cm": {"r²SCAN+rVV10": 953, "rev-vdW-DF2": 928, "PBEsol": 945}, "harmonic_with_D_per_cm": 826, "bond_Å": {"r²SCAN+rVV10": 1.459, "rev-vdW-DF2": 1.464, "PBEsol": 1.455}, "force_constant_eV_per_Å2": 18.4}, {"assignment": "Si–O stretch of OH on Si", "at": "O100 O106", "share_percent": 60, "mixed_with": "bend of OH on Si (19%); motion of the slab's own bonds (17%)", "modes": 2, "harmonic_per_cm": {"r²SCAN+rVV10": 916, "rev-vdW-DF2": 886, "PBEsol": 896}, "bond_Å": {"r²SCAN+rVV10": 1.622, "rev-vdW-DF2": 1.635, "PBEsol": 1.63}, "force_constant_eV_per_Å2": 26.8}, {"assignment": "torsion of OH on Si", "at": "O100 O106", "share_percent": 53, "mixed_with": "bend of MoH on two N and O (36%)", "modes": 1, "harmonic_per_cm": {"r²SCAN+rVV10": 630, "rev-vdW-DF2": 623, "PBEsol": 642}, "harmonic_with_D_per_cm": 451}, {"assignment": "antisymmetric Mo–N stretch of N on two C and Mo", "at": "N123", "share_percent": 44, "mixed_with": "symmetric N–C stretch of CH₃ on N (22%); rock of CH₃ on N (21%)", "modes": 1, "harmonic_per_cm": {"r²SCAN+rVV10": 595, "rev-vdW-DF2": 580, "PBEsol": 587}, "harmonic_with_D_per_cm": 541, "normal_intensity_km_per_mol": {"r²SCAN+rVV10": 1.1, "rev-vdW-DF2": 1.3, "PBEsol": 1.3}, "bond_Å": {"r²SCAN+rVV10": 1.901, "rev-vdW-DF2": 1.909, "PBEsol": 1.897}, "force_constant_eV_per_Å2": 21.0}, {"assignment": "torsion of OH on Si", "at": "O100", "share_percent": 45, "mixed_with": "bend of MoH on two N and O (44%)", "modes": 1, "harmonic_per_cm": {"r²SCAN+rVV10": 550, "rev-vdW-DF2": 546, "PBEsol": 552}, "harmonic_with_D_per_cm": 399, "normal_intensity_km_per_mol": {"r²SCAN+rVV10": 0.0, "rev-vdW-DF2": 0.7, "PBEsol": 0.0}}, {"assignment": "torsion of OH on Si", "at": "O100 O106", "share_percent": 80, "modes": 1, "harmonic_per_cm": {"r²SCAN+rVV10": 500, "rev-vdW-DF2": 493, "PBEsol": 517}, "harmonic_with_D_per_cm": 360, "normal_intensity_km_per_mol": {"r²SCAN+rVV10": 0.3, "rev-vdW-DF2": 0.5, "PBEsol": 0.1}}], "strongest_left_out_for_their_coupling": ["skeletal bend at MoH on two N and O", "symmetric Mo–N stretch of N on two C and Mo", "skeletal bend at N on two C and Mo", "Mo–N stretch of N on two C and Mo"]}, "difference_spectrum": {"about": "r²SCAN+rVV10's harmonic spectrum of the moving groups alone, after the step less before, for a field along the normal, with Gaussian lines 20 cm⁻¹ wide at half height. These are its largest peaks above 980 cm⁻¹ that come from the bands given, each as the km/mol of one line of the same height. A band that only shifts makes a loss beside a gain, though one of the two can be too low or too weak to be listed. Gases aren't included. Nor are any groups that were held, whose intensities can change by as much or more, as an adsorbate screens or turns them.", "peaks": [{"per_cm": 3544, "mostly": "O–H stretch of hydrogen-bonded OH on Si"}, {"per_cm": 3447, "mostly": "O–H stretch of hydrogen-bonded OH on Si"}, {"per_cm": 3269, "mostly": "O–H stretch of weakly hydrogen-bonded OH on Si"}, {"per_cm": 3062, "gain": 9.6, "mostly": "antisymmetric C–H stretch of CH₃ on N"}, {"per_cm": 3015, "mostly": "O–H stretch of hydrogen-bonded OH on Si"}, {"per_cm": 2982, "mostly": "symmetric C–H stretch of CH₃ on N"}, {"per_cm": 2956, "mostly": "symmetric C–H stretch of CH₃ on N"}, {"per_cm": 1810, "gain": 33, "mostly": "Mo–H stretch of MoH on two N and O"}, {"per_cm": 1183, "mostly": "antisymmetric N–C stretch of CH₃ on N"}, {"per_cm": 1163, "mostly": "antisymmetric N–C stretch of CH₃ on N"}, {"per_cm": 1058, "loss": 330, "mostly": "Si–O stretch of O on Mo and Si"}, {"per_cm": 1032, "mostly": "Si–O stretch of O on Mo and Si"}], "held_groups": "By PBEsol's forces in fields of ±0.1 V/Å, and with each bond as a local mode, the held bonds' stretches' summed normal intensity goes from 16 to 24 km/mol for 5 O–H."}, "run_times": ["r²SCAN+rVV10 relaxation in VASP, after a rough warm-up in PBEsol, 2 runs (131 to 139 atoms): 708 to 1,259 s each on 32 vCPUs (AMD EPYC).", "r²SCAN+rVV10 force constants and dipole derivatives by finite differences in VASP, after a rough warm-up in PBEsol, 25 runs (131 to 139 atoms): 1,599 to 8,727 s each on 32 vCPUs (AMD EPYC, Intel Xeon).", "rev-vdW-DF2 relaxation in VASP, after a rough warm-up in PBEsol, 2 runs (131 to 139 atoms): 2,593 to 2,848 s each on 16 vCPUs (AMD EPYC, Intel Xeon).", "rev-vdW-DF2 force constants and dipole derivatives by finite differences in VASP, after a rough warm-up in PBEsol, 17 runs (131 to 139 atoms): 1,239 to 11,949 s each on 16 vCPUs (AMD EPYC).", "PBEsol relaxation in VASP, after a rough warm-up in PBEsol, 2 runs (131 to 139 atoms): 936 to 2,106 s each on 16 vCPUs (AMD EPYC).", "PBEsol force constants and dipole derivatives by finite differences in VASP, after a rough warm-up in PBEsol, 17 runs (131 to 139 atoms): 740 to 4,448 s each on 16 vCPUs (AMD EPYC, Intel Xeon).", "PBEsol Born charges by perturbation theory in VASP, after a rough warm-up in PBEsol, 2 runs (131 to 139 atoms): 2,617 to 5,088 s each on 16 vCPUs (AMD EPYC).", "PBEsol forces in two fields along the normal in VASP, after a rough warm-up in PBEsol, 2 runs (131 to 139 atoms): 510 to 634 s each on 16 vCPUs (AMD EPYC)."]}